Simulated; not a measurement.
{"formula": "Ti2RhIrAs2", "space_group": "Pm", "property": "point defect", "of": {"defect": "Ge on As's site", "site": ["As", "1b", 0.6247, 0.5, 0.375]}, "method": {"name": "HSE06 supercell at one k-point, with the atoms held where r²SCAN left them after a search in PBEsol, and corrected for its size", "program": "VASP 6.6.1, with our DFT code for the band gap and the permittivities, and pydefect 0.10.1 for the correction"}, "notes": ["This method can miss carriers that trap themselves on low-spin Co in its oxides, so it may miss one on Ir and Rh here, and a shallow level may in truth be deep.", "Only the nearest neighbours are listed, so longer bonds may be left out.", "A shallow level's depth isn't the hybrid's own, since the model takes its mass and permittivity from the study in r²SCAN.", "The remaining notes are on the crystal's structure and ground state.", "The gap in r²SCAN is typically 20 to 30% too narrow, by our tests."], "caution": "Some of these results are doubtful; see the notes after them.", "structure": {"cell": {"a": 7.2, "b": 4.158, "c": 13.784, "beta": 100.03}, "sites": [["Ti", "1a", 0, 0, 0], ["Ti", "1a", 0.2481, 0, 0.7498], ["Ti", "1a", 0.4985, 0, 0.5006], ["Ti", "1a", 0.7496, 0, 0.2486], ["Ti", "1b", 0.0017, 0.5, 0.5008], ["Ti", "1b", 0.2491, 0.5, 0.2484], ["Ti", "1b", 0.4999, 0.5, 0.0008], ["Ti", "1b", 0.7517, 0.5, 0.751], ["Rh", "1a", 0.187, 0, 0.5628], ["Rh", "1a", 0.6875, 0, 0.0615], ["Rh", "1a", 0.9373, 0, 0.8132], ["Rh", "1b", 0.1865, 0.5, 0.0616], ["Ir", "1a", 0.4375, 0, 0.3124], ["Ir", "1b", 0.4377, 0.5, 0.813], ["Ir", "1b", 0.688, 0.5, 0.5627], ["Ir", "1b", 0.9373, 0.5, 0.3127], ["As", "1a", 0.1251, 0, 0.3755], ["As", "1a", 0.3745, 0, 0.1239], ["As", "1a", 0.6256, 0, 0.8752], ["As", "1a", 0.8759, 0, 0.6259], ["As", "1b", 0.1239, 0.5, 0.875], ["As", "1b", 0.374, 0.5, 0.625], ["As", "1b", 0.6247, 0.5, 0.375], ["As", "1b", 0.8744, 0.5, 0.1241]], "relaxed_in": "r²SCAN", "starting_structure": "a calculated one from the Open Quantum Materials Database"}, "values": {"host_band_gap_eV": 1.73, "stable_charges": [0, -1], "transition_levels": [{"charges": "0/-1", "above_valence_band_eV": 0.02, "below_conduction_band_eV": 1.71, "kind": "shallow acceptor"}]}, "ground_state": {"method": "r²SCAN", "program": "our DFT code", "energy_above_hull_meV_per_atom": 0, "magnetic_order": "none"}, "notes_on_the_results": {"notes": ["Charges from +1 to −1 were calculated, in a supercell of 96 atoms whose images lie 11.0 Å apart. There, at one mean-value k-point, away from Γ, VASP relaxed nine defect structures with PBEsol, and then, with r²SCAN, the best at each charge that the defect held. A relaxation stops, often at its first step in the second functional, once it is predicted to gain under 4 meV more in the first or 8 meV in the second, and that gain is counted. One that runs out of steps may have up to 50 meV left. The size correction (after Kumagai and Oba) uses a static permittivity of 24. Of three sites it is on the one that is lowest at a charge of −1, by 0.19 and 0.19 eV in PBEsol. Its other charges were started only there, and on another site its levels may differ. Of the eight sites that As has, only three were calculated.", "VASP then ran HSE06 on two of the defect's structures and on the perfect cell, with the atoms held. Those are the states that were stable in r²SCAN or might become so, and the hybrid hasn't tested any other charge. The valence-band top is the perfect cell's highest level, moved by r²SCAN's step from its k-point to the true top, and the gap of 1.7 eV is HSE06's by our DFT code. These values leave out spin–orbit coupling, which narrows the ground state's gap by 0.10 eV.", "As the Fermi level rises through the gap, the defect's charge goes from 0 to −1. (0/−1) is shallow: no deeper state of its hole was found, and a hydrogen-like model with a calculated band mass of 0.85 free-electron masses binds it by roughly 0.02 eV. No positive state was found to be stable in the gap.", "Counting from the valence-band top, the study from r²SCAN's energies, in the same gap, has (0/−1) shallow, about 0.02 eV from the valence-band top by a hydrogen-like model.", "At a charge of −1, it has 4 Ir at 2.56 Å and 6 Ti at 2.93 Å, where As had 4 Ir at 2.55 Å and 6 Ti at 2.95 Å.", "In HSE06 some of the charge is in a band at a charge of 0, so that state is left out.", "These further numbers aren't settled. A state at a charge of 0 isn't counted, since some of the charge is in a band. If it is counted, then by HSE06's own states, at 0 and −1, (0/−1) lies 0.10 eV above the valence-band top. The energy of so spread a hole depends on the cell. At its one k-point, the perfect crystal's highest filled level lies 0.09 eV below the valence-band top, and the hole gains up to 0.08 eV by exchange with itself."], "on_the_method": {"known_error": "Only two deep acceptors' levels were checked, which were 0.06 and 0.13 eV deeper than measured."}}, "run_times": {"this_property": ["Our DFT code, r²SCAN single point (24 atoms, 30 k-points): 29 s on 4 vCPUs (AMD EPYC).", "Our DFT code, HSE06 single point with band energies (24 atoms, 40 k-points, bands at 4 k-points): 4.5 min on 32 vCPUs (AMD EPYC).", "Our DFT code, r²SCAN single point with band energies (24 atoms, 48 k-points, bands at 4 k-points): 16 s on 16 vCPUs (AMD EPYC).", "Our DFT code, r²SCAN DFPT Γ-point phonons, permittivity and Born charges with their ground state (24 atoms, 70 k-points, further k-points of its own for the field's response): 5.5 min on 16 vCPUs (AMD EPYC).", "pydefect, finite-size charge corrections, 9 runs: 2 to 4 s each on 4 vCPUs, summing to 25 s.", "Its runs, timed or not, include those on the perfect crystal, and the semilocal search for the defect's structures."]}}